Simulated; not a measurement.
{"formula": "PrLuSe3", "space_group": "Cmcm", "property": "relaxed structure and ground state", "method": {"name": "r²SCAN", "program": "VASP 6.6.1", "in_general": "The crystal is relaxed with density functional theory in VASP, a plane-wave PAW code, using r²SCAN, a meta-GGA functional, with spin. DFT starts from a learned potential's guess (PET-MAD or PET-OMat) where that lies near the starting structure, and from the starting structure too where the guess goes far. A few collinear magnetic orders are tried wherever a moment survives, and the relaxation keeps the starting symmetry unless such an order lowers it. All this is at 0 K, for perfectly ordered crystals, without zero-point energy, spin–orbit coupling, a Hubbard U or long-range dispersion forces. VASP gives the energies, forces and stresses, and our own optimiser moves the atoms and the cell, with the stress corrected for the finite cutoff.", "caveats": ["Holding 4f in the core leaves false steps in formation energy. Beyond La's own error against measurement, our sesquioxides in plain r²SCAN are bound too weakly by 0.4 eV for each Pr, 0.2 for Nd and 0.1 for Sm, Gd or Lu, and too strongly by 0.1 for Tb to Er and 0.25 for Tm.", "The steps are smaller in halides and alloys. The energy above competing phases mostly cancels these steps. A frozen 4f shell overstates the lanthanides' contraction. In our r²SCAN tests against measured cells, insulators' volumes were typically 2% too large with Pr or Nd and 1 to 2% too small with Dy to Tm, against 0.5% too large with Y, La or Lu.", "Our PAW files hold the 4f electrons of Pr in the core, as those of a trivalent ion, so its 4f moments and levels are left out unless a method treats that shell by name."]}, "notes": ["Pr is calculated as trivalent, with its 4f electrons held in the core, so their moment and levels are left out.", "Holding 4f in the core leaves false steps in formation energy. Beyond La's own error against measurement, our sesquioxides in plain r²SCAN are bound too weakly by 0.4 eV for each Pr, 0.2 for Nd and 0.1 for Sm, Gd or Lu, and too strongly by 0.1 for Tb to Er and 0.25 for Tm. The steps are smaller in halides and alloys. The energy above competing phases mostly cancels these steps. A frozen 4f shell overstates the lanthanides' contraction. In our r²SCAN tests against measured cells, insulators' volumes were typically 2% too large with Pr or Nd and 1 to 2% too small with Dy to Tm, against 0.5% too large with Y, La or Lu."], "values": {"volume_Å3_per_atom": 26.44, "density_g_per_cm3": 6.94, "formation_energy_eV_per_atom": -2.164, "band_gap_eV": 0.77, "least_direct_gap_eV": 1.22, "magnetic_order_without_4f_moments": "none"}, "structure": {"cell": {"a": 4.041, "b": 13.123, "c": 9.97}, "sites": [["Pr", "4c", 0, 0.2522, 0.25], ["Lu", "4a", 0, 0, 0], ["Se", "4c", 0, 0.9151, 0.25], ["Se", "8f", 0, 0.3576, 0.5616]], "relaxed_in": "r²SCAN", "starting_structure": "a measured one from the Crystallography Open Database", "before_relaxation": {"space_group": "Cmcm", "cell": {"a": 4.005, "b": 12.996, "c": 9.865}, "sites": [["Pr", "4c", 0, 0.2518, 0.25], ["Lu", "4a", 0, 0, 0], ["Se", "4c", 0, 0.9135, 0.25], ["Se", "8f", 0, 0.3562, 0.5623]]}}, "measured": ["Measured at 193 K: a = 4.005 Å, b = 12.996 Å and c = 9.865 Å (Jin et al., Inorganic Chemistry, 2007; COD 4338939). The relaxed volume is 3.0% larger. In the measured cell, the relaxed fractional coordinates put every atom within 0.03 Å of its measured place."], "notes_on_the_results": {"notes": ["Relaxed PrLuSe₃: space group Cmcm, 10 atoms in the primitive cell, 26.44 Å³ per atom, 6.94 g/cm³", "Neighbours: Pr has 8 Se (2 at 2.94, 4 at 3.11 and 2 at 3.40 Å). Lu has 6 Se (2 at 2.73 and 4 at 2.82 Å) [LuSe₆ octahedron, angles 86 to 94°]. Se1 has 2 Lu at 2.73 Å and 2 Pr at 2.94 Å. Se2 has 2 Lu at 2.82 Å (92° apart) and 3 Pr (2 at 3.11 and 1 at 3.40 Å).", "Formation energy: −2.164 eV per atom, from double hcp Pr (space group P6_3/mmc), hcp Lu (space group P6_3/mmc, ferromagnetic in r²SCAN, unlike the real metal; the moments lower it by about 25 meV per atom) and trigonal Se (space group P3_121).", "Magnetism: no moments survive from a start with parallel spins. Pr's 4f moment is left out, since its 4f electrons are held in the core.", "Band gap (r²SCAN): 0.77 eV, indirect, from Γ to the zone-boundary point k = (0, 1, 0). The least direct gap is 1.22 eV, at a point near k = (0, 0.67, 0). Here k is in the reciprocal axes of the conventional cell."]}, "run_times": {"this_calculation": ["VASP, r²SCAN single point, 2 runs (10 atoms): 3.3 min (24 k-points, spin-polarised, light settings) and 4.2 min (96 k-points) on 4 vCPUs (Intel Xeon).", "The learned potential PET-OMat, finite-difference Hessian to precondition DFT's relaxation (10 atoms): 7 s on 4 vCPUs (AMD EPYC).", "VASP, r²SCAN relaxation (10 atoms, 48 k-points, 3 steps): 2.8 min on 16 vCPUs (Intel Xeon).", "VASP, r²SCAN single point with band energies (10 atoms, 96 k-points, bands at 114 k-points): 5.2 min on 16 vCPUs (AMD EPYC).", "Together these used 2.7 vCPU-hours."]}}